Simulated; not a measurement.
{"film": "amorphous InGaZnO₄ (cooled at 270 K/ps)", "defect": "an oxygen vacancy", "method": "Plane-wave PAW DFT in VASP 6.6.1, with the potentials In_d, Ga_d_GW, Zn, O and H, at 450 eV, in a periodic amorphous cell of about 72 metal atoms, made self-consistent at the one k-point (¼, ¼, ¼). Each run begins with a rough one in PBEsol, which in a charged cell gives a BRMIX warning, as it starts from neutral atoms. Every run is a single point at a structure that r²SCAN relaxed in our DFT code, in a cell that a learned potential had quenched. A defect's structure is a minimum from a search about one site. It needn't be the lowest there, nor its charge the stable one. The cell has one defect for about 100 O, and a uniform background cancels any charge. Its O are matched to the perfect film's by the least movement, which also names any vacant site, and a distance from the defect is from the nearest of that site and its H. r²SCAN and LAK are meta-GGAs, and HSE06 is a screened hybrid. A shift is a core electron's binding energy, as XPS sees it, less its element's mean in the perfect cell. An initial-state shift has no hole, and is that of the depth of r²SCAN's 1s level, for the metals too. A shift with the hole comes from the cost in total energy of taking an electron from one atom's O 1s, In 3d, Ga 2p or Zn 2p shell and out of the cell, while the valence electrons relax, without spin, and the atoms and the other core electrons are held. That cost less the 1s level's depth is set against its mean over eight O, or two atoms of that metal, drawn at random from the perfect cell, and the difference is added to the initial-state shift. A defect's cell is aligned with the perfect one on the levels of the half of the atoms that lie furthest from the defect. The atoms described are any hydroxyl's O, the nearest metal to any H on metal and, where electrons are trapped, the nearby metal or pair of metals whose spheres gain most s electrons in r²SCAN. Beside an H, those must also match the metals that hold the electrons in our DFT code. If that leaves no O or no metal, the most changed one is added, which is that within 4 Å whose 1s level the defect moves most, up or down. In, Ga and Zn count as bonded to O within 2.65, 2.35 and 2.5 Å, and to H within 2.45, 2.2 and 2.25, and H to O within 1.3.", "film's_making": "The film is modelled by 8 cubic, periodic and stoichiometric cells of 168 atoms, with no surface and no hydrogen of their own. A learned potential cooled each from a melt, at 270 K/ps from 1,900 to 700 K, at no pressure. r²SCAN relaxed the cells to zero pressure, though a cube keeps a shear stress of about 1 GPa, and aged them: it put a vacancy (neutral, and +2) or a proton at each O, or a hydride beside each metal atom, relaxed, undid that and relaxed again, and kept any form that was over 0.04 eV lower with no O–O or metal–metal bond. A wider search can still find lower ones. A sputtered or ALD film isn't made so, and its structure may differ.", "known_errors": "An initial-state shift can have the wrong sign beside a defect: in our first 450 or so defects, r²SCAN's hole added 0.4 to 1.0 eV at a hydroxyl, and took 0.3 to 1.0 eV from a metal with trapped electrons, 0.2 ± 0.1 from a hydride's metal and 0.1 ± 0.2 from an O beside a vacancy. Beside a charged defect that was alone, with no free carriers, the shifts would be roughly 0.2 eV higher for each positive charge and lower for each negative one, which can be 100% of them, and that isn't added. The few drawn atoms leave the zero of the shifts with a hole unsure by about 0.04 eV, or 8% of a shift of 0.5 eV. In five defects' cells, a cutoff of 600 eV or four k-points moved r²SCAN's shifts by at most 0.01 eV, or 2% of their mean size. Between gases, such shifts were within about 5% of those of PySCF with all electrons, though each metal had only two or three gases. No larger cell was tried, and no second code has repeated a film.", "lab_check": "Against hydroxyls' measured O 1s shifts in eight crystalline hydroxides and oxyhydroxides, r²SCAN's were 14% (0.16 eV) off on average, mostly too small, which passes our bar of 25%. LAK's and HSE06's were 12% off. In amorphous InGaZnO₄, ZnGa₂O₄ and ZnAl₂O₄, seven separations of O 1s from a metal's line, less the same in that metal's own oxide, were 92% (0.23 eV) off in r²SCAN, which misses that bar, though the sources themselves scatter by 0.1 to 0.3 eV. The shifts of metal–metal bonds in GaSe and InSe had the right sign and were 33% too small, but are too few for a test. No shift at a vacancy or a hydride was checked.", "series": "XPS shifts: oxygen vacancies in amorphous InGaZnO₄ (cooled at 270 K/ps)", "cell": {"name": "cell 6, site 100", "atoms_with_no_defect": "In24 Ga24 Zn24 O96", "side_Å": 12.91, "film's_density_g/cm³": 5.75}, "charge": "0", "metals_about_the_vacant_site_in_the_perfect_film": "In2GaZn", "atoms_within_4_Å_of_the_defect_or_described_below,_by_their_numbers_in_this_cell,_xyz_in_Å": "the vacant site: 0.00 0.00 0.00; Ga 29: 1.30 0.78 -0.32; Zn 64: -1.34 0.33 1.76; In 7: 1.04 -1.71 1.03; O 112: -0.13 1.83 1.76; O 121: -0.96 -1.61 1.71; O 74: 1.51 -0.16 -2.15; O 108: -0.11 -2.35 -1.42; In 9: -0.72 -0.77 -2.60; O 81: 0.91 2.47 -1.18; O 142: 2.86 1.00 0.68; O 95: -1.80 2.48 -0.51; Ga 34: -0.74 2.51 -2.02; O 106: -2.63 -0.90 -1.81; O 97: 1.68 -0.68 2.86; Zn 69: 1.77 -2.20 -2.14; O 161: -0.95 1.16 -3.23; O 157: 2.56 -2.55 -0.37; Zn 59: -1.04 3.38 1.04; O 109: -3.14 1.24 1.56; Ga 32: 3.24 0.07 2.28", "about_this_form": ["In r²SCAN this form's highest filled level lies 0.3 to 0.7 eV under the conduction edge. "], "atoms": [{"line": "O 1s of atom 74", "is": "the most changed O within 4 Å", "neighbours_(and_how_many_O_each_metal_has)": "Ga at 1.86 Å (4 O), Zn at 2.05 Å (5 O), Ga at 2.06 Å (3 O), In at 2.36 Å (5 O)", "from_the_defect_Å": 2.63, "in_the_perfect_film": "Ga at 1.81 Å (4 O), Zn at 1.95 Å (5 O), In at 2.14 Å (5 O)", "moved_from_there_Å": 0.21, "initial-state_shift_in_r²SCAN_eV": 0.3, "of_which_the_change_from_the_perfect_film_eV": 0.86, "shift_with_the_hole_eV": {"r²SCAN": 0.01, "LAK": -0.03, "HSE06": -0.03}}, {"line": "Ga 2p of atom 29", "is": "a metal with a share of the trapped electrons", "neighbours": "O at 1.87, 1.93 and 2.06 Å; nearest metal In at 2.85 Å", "from_the_defect_Å": 1.55, "in_the_perfect_film": "O at 1.81, 1.83, 1.86 and 1.93 Å; nearest metal Zn at 2.98 Å", "moved_from_there_Å": 0.9, "s_electrons_gained_in_r²SCAN": 0.11, "initial-state_shift_in_r²SCAN_eV": 0.23, "of_which_the_change_from_the_perfect_film_eV": 0.07, "shift_with_the_hole_eV": {"r²SCAN": -0.58, "LAK": -0.65, "HSE06": -0.66}}, {"line": "In 3d of atom 7", "is": "a metal with a share of the trapped electrons", "neighbours": "O at 2.11, 2.19, 2.23 and 2.33 Å; nearest metal Ga at 2.85 Å", "from_the_defect_Å": 2.25, "in_the_perfect_film": "O at 2.10, 2.14, 2.21, 2.27, 2.33 and 2.45 Å; nearest metal In at 3.15 Å", "moved_from_there_Å": 0.23, "s_electrons_gained_in_r²SCAN": 0.09, "initial-state_shift_in_r²SCAN_eV": 0.35, "of_which_the_change_from_the_perfect_film_eV": 0.07, "shift_with_the_hole_eV": {"r²SCAN": -0.23, "LAK": -0.25, "HSE06": -0.33}}], "other_atoms_within_4_Å": {"columns": "the atom (and its neighbours), its distance from the defect in Å, its initial-state shift in r²SCAN, and the change in that from the perfect film, in eV", "rows": ["Zn 64 (4 O, was 5 O) 2.23 0.39 0.04", "O 112 (InZn2, was InGaZn2) 2.54 -0.02 -0.59", "O 121 (In2Zn2) 2.54 -0.34 0.23", "O 108 (In2Zn, was In3Zn) 2.74 -0.16 0.12", "In 9 (5 O) 2.80 0.15 0.45", "O 81 (InGa2) 2.88 0.28 -0.26", "O 142 (InGa2) 3.11 -0.12 -0.29", "O 95 (Ga2Zn) 3.11 0.07 -0.07", "Ga 34 (4 O) 3.31 0.00 -0.02", "O 106 (InGaZn) 3.31 -0.04 0.02", "O 97 (InGaZn) 3.38 -0.14 -0.10", "Zn 69 (5 O) 3.54 0.05 0.14", "O 161 (InGaZn) 3.56 0.09 0.08", "O 157 (In2Zn2) 3.63 0.09 -0.04", "Zn 59 (4 O) 3.69 0.10 -0.20", "O 109 (Ga2Zn2) 3.72 0.30 -0.09", "Ga 32 (4 O) 3.96 -0.11 -0.12"]}, "initial-state_shifts_in_r²SCAN_of_the_cell's_95_O": {"mean_change_from_the_perfect_film_of_the_12_within_4_Å_eV": -0.01, "greatest_eV": {"here": 0.79, "at_the_same_sites_in_the_perfect_film": 0.85}, "number_over_+0.8_eV": {"here": 0, "at_the_same_sites_in_the_perfect_film": 1}}, "mean_seconds_for_one_hole_on_16_vCPUs,_with_the_last_two_starting_from_r²SCAN's_orbitals": {"the start in PBEsol": 271, "r²SCAN": 450, "LAK": 530, "HSE06": 2630}, "run_times": ["r²SCAN ground state, with core levels and field gradients, in VASP, 2 runs (167 to 168 atoms): 670 to 802 s each on 16 vCPUs (Intel Xeon).", "single points with a core hole in r²SCAN, then LAK, then HSE06, in VASP, 3 runs (167 atoms): 3,507 to 4,095 s each on 16 vCPUs (AMD EPYC, Intel Xeon).", "LAK ground state, with core levels and field gradients, in VASP (167 atoms): 935 s on 16 vCPUs (AMD EPYC).", "HSE06 ground state, with core levels and field gradients, in VASP (167 atoms): 3,634 s on 16 vCPUs (AMD EPYC)."]}